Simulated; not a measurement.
{"formula": "Mg2TaIr3", "space_group": "Cmmm", "property": "optical response and colour of a metal", "method": {"name": "r²SCAN", "program": "dft", "known_error": "In our tests on 21 metals, its reflectance near 633 nm missed the measured one by 4 percentage points in the median, but by 19 to 28 in copper, TiN and AuAl₂, and in an earlier test by 38 in VN."}, "notes": ["The spectrum is that of independent particles, without local fields or spin–orbit coupling. The free electrons' damping isn't calculated, but taken as 0.1 eV. The transitions between bands are smeared by 0.1 eV, and their lifetimes, which would smooth peaks and dips, are left out.", "A reflectance is a flat surface's at normal incidence, and the colour is that of its mirror reflection in daylight. They and ε are means over polarisations. The film is free-standing and has that mean ε, and the sunlight is AM1.5G. The sphere is far smaller than the wavelength, and a value for a range is a mean over photon energy. The dip is the lowest clear local minimum from 390 to 750 nm, and its place is only rough.", "The lowest plasmon is taken as the first energy at which ε₁ rises through zero with an ε₂ under 2, or under 5 if that zero is sharp. The strongest peak of energy loss can lie far higher. Over 8 eV ε₁ often grazes zero, so the plasmon can be many eV wide, and another zero could have counted. Its energy hasn't been tested against measurement."], "structure": {"cell": {"a": 4.432, "b": 13.288, "c": 6.209}, "sites": [["Mg", "2a", 0, 0, 0], ["Mg", "2d", 0, 0, 0.5], ["Mg", "4i", 0, 0.333, 0], ["Ta", "4j", 0, 0.339, 0.5], ["Ir", "4l", 0, 0.5, 0.2514], ["Ir", "8n", 0, 0.1695, 0.2578]], "relaxed_in": "r²SCAN", "starting_structure": "a calculated one from the Alexandria database"}, "values": {"unscreened_plasma_energy_of_free_electrons_eV": 2.92, "least_unscreened_plasma_energy_over_polarisations_eV": 1.97, "polarisation_of_plasmon_and_onset": "along a", "lowest_plasmon_eV": 18.74, "interband_onset_eV": null, "reflectance_percent": {"450 nm": 47, "550 nm": 48, "633 nm": 51, "650 nm": 51}, "permittivity_at_633_nm": {"ε1": 4.8, "ε2": 20}, "dip_in_reflectance": {"wavelength_nm": 410, "reflectance_percent": 46}, "interband_ε2": {"0.5 eV": 54, "0.75 eV": 40, "1 eV": 36, "1.25 eV": 31, "1.5 eV": 27, "2 eV": 20, "3 eV": 16, "5 eV": 12}, "colour_CIELAB": {"L*": 75, "a*": 3, "b*": 2, "C*": 3}, "sunlight_absorbed_by_an_opaque_piece_percent": 46, "daylight_through_a_10_nm_film_percent": 25, "width_of_hyperbolic_range_eV": 0.0, "absorption_of_a_small_sphere_in_water_um2_per_um3": {"400 to 700 nm": 12, "700 to 1350 nm": 4.7}, "mean_interband_ε2_from_800_to_2500_nm": 36}, "ground_state": {"method": "r²SCAN", "program": "dft", "energy_above_hull_meV_per_atom": 0, "magnetic_order": "none"}, "notes_on_the_results": {"notes": ["The free electrons' plasma energy is 2.92 eV (3.3 along a, 3.3 along b and 2.0 along c). The plasmon is given for light polarised along a, where the crystal conducts best. That polarisation's ε₁ first rises through zero at 0.85 eV, but with an ε₂ of 36 that is too damped to count as a plasmon. The lowest zero that is sharp, or has little loss, is the plasmon at 18.74 eV.", "For light polarised along a, the ε₂ of the transitions between bands is already over 1 at 0.3 eV, the lowest energy that is looked at, so no onset is given. A clear window, in which it stays under 1 just above the plasmon, is looked for only where the plasmon lies under 5 eV.", "The absorption of a small sphere of it in water has no strong, clear peak between 0.5 and 5 eV, but rises to 42 μm² per μm³ by 5 eV. The sphere's plasmon needs ε₁ near −3.5 and a small ε₂.", "From 3.98 eV to 5.06 eV, ε₁ is negative for one polarisation and positive for another, and that is the widest of several such stretches. But to count as hyperbolic it has to be larger in size than ε₂ in both, and no such range is 0.05 eV wide. Within that stretch it comes nearest at 4.19 eV, where ε is −2.5 + 16i along a, −2.5 + 17i along b and 2.2 + 15i along c."]}, "run_times": {"this_property": ["r²SCAN single point with independent-particle optics (12 atoms, 320 k-points, 80-point k-mesh for the optics, 183 bands, k·p interpolation between the k-points): 2.9 min on 4 vCPUs (AMD EPYC)."]}}